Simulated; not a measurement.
{"formula": "CdZn4Te4Se", "space_group": "Imm2", "property": "point defect", "of": {"defect": "Se on Te's site", "site": ["Te", "4d", 0, 0.1029, 0.2845]}, "method": {"name": "HSE06 supercell at one k-point, with the atoms held where r²SCAN+rVV10 left them after a search in PBEsol, and corrected for its size", "program": "VASP 6.6.1, with our DFT code for the band gap and the permittivities, and pydefect 0.10.1 for the correction"}, "notes": ["An electron that might trap itself beside it wasn't sought. Only the nearest neighbours are listed, so longer bonds may be left out.", "The remaining notes are on the crystal's structure and ground state.", "The gap in r²SCAN+rVV10 is typically 20 to 30% too narrow, by our tests.", "With spin–orbit coupling a gap in r²SCAN+rVV10 is usually too narrow, so it needn't be nearer the real one than the gap without."], "structure": {"cell": {"a": 4.304, "b": 21.417, "c": 6.097}, "sites": [["Cd", "2a", 0, 0, 0], ["Zn", "4d", 0, 0.2029, 0.0334], ["Zn", "4d", 0, 0.4032, 0.0313], ["Te", "4d", 0, 0.1029, 0.2845], ["Te", "4d", 0, 0.3027, 0.2844], ["Se", "2b", 0, 0.5, 0.2459]], "relaxed_in": "r²SCAN+rVV10", "starting_structure": "a calculated one, made by putting other elements into a structure from the Materials Project or the Crystallography Open Database and relaxing it with the learned potential PET-OMat"}, "values": {"host_band_gap_eV": 2.03, "stable_charges": [0], "transition_levels": []}, "ground_state": {"method": "r²SCAN+rVV10", "program": "our DFT code", "energy_above_hull_meV_per_atom": 13, "magnetic_order": "none"}, "notes_on_the_results": {"notes": ["Charges from +2 to −2 were calculated, in a supercell of 50 atoms whose images lie 10.5 Å apart. There, at one mean-value k-point, away from Γ, VASP relaxed 18 defect structures with PBEsol, and then, with r²SCAN+rVV10, the best at each charge that the defect held. A relaxation stops, often at its first step in the second functional, once it is predicted to gain under 4 meV more in the first or 8 meV in the second, and that gain is counted. One that runs out of steps may have up to 50 meV left. The size correction (after Kumagai and Oba) uses a static permittivity of 10.3. Of two sites it is on the one that is lowest at a charge of 0, by 0.02 eV in PBEsol. Its other charges were started only there, and on another site its levels may differ.", "VASP then ran HSE06 on one of the defect's structures and on the perfect cell, with the atoms held. Those are the states that were stable in r²SCAN or might become so, and the hybrid hasn't tested any other charge. The valence-band top is the perfect cell's highest level, moved by r²SCAN's step from its k-point to the true top, and the gap of 2.0 eV is HSE06's by our DFT code. These values leave out spin–orbit coupling, which narrows the ground state's gap by 0.23 eV.", "The defect is neutral at every Fermi level, with no level found in the gap. No positive state was found to be stable in the gap. No negative state was found to be stable in the gap.", "Counting from the valence-band top, the study from r²SCAN+rVV10's energies, in the same gap, has no level in the gap.", "At a charge of 0, it has 3 Zn at 2.49 Å and 1 Cd at 2.69 Å, where Te had 3 Zn at 2.63 Å and 1 Cd at 2.81 Å."], "on_the_method": {"known_error": "This sort of defect wasn't checked systematically, but donors' levels deeper than 0.1 eV were 0.3 eV from measured ones on average, and anion vacancies' 0.5 eV."}}, "run_times": {"this_property": ["Our DFT code, r²SCAN single point, 2 runs (10 atoms): 8 s (36 k-points) and 19 s (200 k-points) on 4 vCPUs (AMD EPYC 9R45).", "Our DFT code, r²SCAN single point with band energies, 2 runs (10 atoms, 36 k-points): 14 s (bands at 4 k-points) and 42 s (bands at 60 k-points) on 4 vCPUs (Intel Xeon).", "Our DFT code, HSE06 single point (10 atoms, 48 k-points): 87 s on 16 vCPUs (AMD EPYC).", "Our DFT code, r²SCAN single point with band energies (10 atoms, 100 k-points, bands at 4 k-points): 13 s on 4 vCPUs (AMD EPYC).", "Our DFT code, r²SCAN DFPT Γ-point phonons, permittivity and Born charges with their ground state (10 atoms, 64 k-points, 432-point k-mesh for the density and further k-points of its own for the field's response): 2.0 min on 16 vCPUs (AMD EPYC).", "pydefect, finite-size charge corrections, 14 runs: 2 to 3 s each on 4 vCPUs, summing to 30 s.", "Its runs, timed or not, include those on the perfect crystal, and the semilocal search for the defect's structures."]}}